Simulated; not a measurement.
{"formula": "V2Fe3Zn2", "space_group": "Cmmm", "property": "plasma frequency and Fermi velocity", "method": {"name": "r²SCAN", "program": "The DFT code and BoltzTraP2 26.3.1", "known_error": "In our tests on 28 metals, its plasma frequencies missed the measured ones by 13% in the median and were mostly too high, most of all in the magnets Fe and FeSn, at 1.7 and 2.6 times the measured."}, "notes": ["BoltzTraP2 interpolated the bands from 530 irreducible k-points. The sums over the Fermi surface are at 300 K, without spin–orbit coupling. The plasma frequency is Drude's, unscreened. All electrons are taken to have one mean free path λ, which isn't calculated. Correlations that make electrons heavier are left out.", "These are the figures of the magnetic order that is given, and can change much with that order.", "The remaining notes are on the crystal's structure and ground state.", "r²SCAN puts the magnetic metals Cr, Fe and Co too low in energy beside many of their compounds, so one that has been made can seem unstable, most of all where that element is among its competing phases.", "r²SCAN can give a metal moments that are too large, or that the real one lacks, and can choose the wrong order."], "structure": {"cell": {"a": 2.961, "b": 21.174, "c": 2.953}, "sites": [["V", "4i", 0, 0.0694, 0], ["Fe", "2c", 0.5, 0, 0.5], ["Fe", "4j", 0, 0.3679, 0.5], ["Zn", "4i", 0, 0.2013, 0]], "relaxed_in": "r²SCAN", "starting_structure": "a calculated one from the Alexandria database"}, "values": {"plasma_frequency_eV": 2.86, "rms_fermi_velocity_1e5_m_per_s": 2.9, "resistivity_times_mean_free_path_1e-16_ohm_m2": 21.7, "lowest_plasma_frequency_eV": 1.18, "highest_plasma_frequency_eV": 3.62, "resistivity_times_mean_free_path_along_best_axis_1e-16_ohm_m2": 15.7, "resistivity_times_mean_free_path_along_worst_axis_1e-16_ohm_m2": 72.9}, "ground_state": {"method": "r²SCAN", "program": "dft", "energy_above_hull_meV_per_atom": 149, "magnetic_order": "antiferromagnetic"}, "notes_on_the_results": {"notes": ["The plasma frequency is 3.62 eV along a, 3.16 along c and 1.18 along b, with a root mean square of 2.86. On their own k-mesh, these sums have 0.49 states per eV and atom at the Fermi level.", "The resistivity times λ is 15.7 × 10⁻¹⁶ Ω m² along a, 16.5 along c and 72.9 along b, with a harmonic mean of 21.7."]}, "run_times": {"this_property": ["r²SCAN single point with band energies, 6 runs (14 atoms, 520 k-points, spin-polarised): from 28 s (bands at 98 k-points) to 65 s (bands at 320 k-points) on 16 vCPUs (AMD EPYC), summing to 4.7 min.", "BoltzTraP2, band interpolation and Boltzmann transport, 3 runs (14 atoms, 20 bands): from 5 s (98 irreducible k-points) to 9 s (530 irreducible k-points) on 4 vCPUs (AMD EPYC), summing to 20 s.", "Together these used 76 vCPU-minutes."]}}